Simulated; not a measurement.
{"formula": "Y2O3", "space_group": "Ia-3", "property": "point defect", "of": {"defect": "La on Y's site", "site": ["Y", "8a", 0, 0, 0]}, "method": {"name": "HSE06 supercell at one k-point, with the atoms relaxed from where r²SCAN left them after a search in PBEsol, and corrected for its size, with r²SCAN's changes of energy in a larger supercell of 160 atoms", "program": "VASP 6.6.1, with our DFT code for the band gap and the permittivities, and pydefect 0.10.1 for the correction", "known_error": "This sort of defect wasn't checked systematically, but donors' levels deeper than 0.1 eV were 0.3 eV from measured ones on average, and anion vacancies' 0.5 eV; those tests had no larger supercell and no relaxation in the hybrid."}, "notes": ["An electron that might trap itself beside it wasn't sought. An element's sites are numbered in the order in which the structure lists them.", "The remaining notes are on the crystal's structure and ground state.", "The gap in r²SCAN is typically 20 to 30% too narrow, by our tests."], "caution": "Some of these results are doubtful; see the notes after them.", "values": {"stable_charges": null, "transition_levels": null}, "structure": {"cell": {"a": 10.61}, "sites": [["Y", "8a", 0, 0, 0], ["Y", "24d", 0.2826, 0, 0.25], ["O", "48e", 0.0983, 0.1408, 0.6299]], "relaxed_in": "r²SCAN", "starting_structure": "a measured one from the Crystallography Open Database"}, "ground_state": {"method": "r²SCAN", "program": "our DFT code", "energy_above_hull_meV_per_atom": 0, "magnetic_order": "none"}, "notes_on_the_results": {"notes": ["Charges from +2 to −2 were calculated, in a supercell of 80 atoms whose images lie 10.6 Å apart. There, at one mean-value k-point, away from Γ, VASP relaxed 58 defect structures with PBEsol, and then, with r²SCAN, the best at each charge that the defect held. A relaxation stops, often at its first step in the second functional, once it is predicted to gain under 4 meV more in the first or 8 meV in the second, and that gain is counted. One that runs out of steps may have up to 50 meV left. The size correction (after Kumagai and Oba) uses a static permittivity of 12.8. Each of two sites of Y had its own search through the charges. The numbers here are for the site Y1, on which the defect costs least in r²SCAN, to within 0.1 eV, in mid-gap.", "VASP then relaxed the perfect cell and five of the defect's structures in HSE06, on the same lattice. The perfect cell's atoms moved by up to 0.01 Å, which gained 0.01 eV, and the defect's structures were given the same moves beforehand. The valence-band top is the perfect cell's highest level, moved by r²SCAN's step from its k-point to the true top, and the gap of 5.7 eV is HSE06's by our DFT code.", "With r²SCAN, VASP also relaxed the states that are stable or nearly so in a larger supercell, of 160 atoms whose images lie 15.0 Å apart, and corrected them likewise. That changed their energies by 0.00 eV at +1, 0.00 eV at 0, −0.05 eV at −1 and −0.06 eV at −2. HSE06 wasn't run in that cell, and its energies at those charges are given the same changes.", "Its levels in HSE06 aren't settled, since the study in r²SCAN, with self-interaction taken out, traps a hole on it, and the hybrid binds it less than that study does, and by under 0.6 eV if at all, starting from a structure from that study.", "Counting from the valence-band top, the study from r²SCAN's energies, in the same gap, has (+1/0) at 0.63 eV; (0/−1) at 5.29 eV. That study's energy at a charge of +1 isn't plain r²SCAN's, whose self-interaction tends to spread a carrier. The trapped hole's energy is taken from its orbital, as calculated in the same structure without that carrier. Not all of that study's levels are settled.", "These further numbers aren't settled. By HSE06's own states, at +2, +1, 0, −1 and −2, (+1/0) lies 0.27 eV above the valence-band top, and (0/−1) lies 0.31 eV below the conduction-band bottom.", "The remaining notes are on the crystal's structure and ground state.", "Only estimates put some other structures of this formula higher, so one may still be lower. They rest partly on a stored DFT result in ABINIT's r²SCAN, shifted by a fit to the scale of our DFT code's r²SCAN, and partly on structures that a learned potential relaxed, and DFT didn't."]}, "run_times": {"this_property": ["Our DFT code, r²SCAN single point (40 atoms, 3×3×3 k-mesh): 11 s on 4 vCPUs (Intel Xeon 6975P-C).", "Our DFT code, HSE06 single point with band energies (40 atoms, 2×2×2 k-mesh, bands at 2 k-points): 1.7 min on 16 vCPUs (AMD EPYC).", "Our DFT code, r²SCAN single point with band energies (40 atoms, 32 k-points, bands at 4 k-points): 79 s on 4 vCPUs (AMD EPYC 7R43).", "Our DFT code, r²SCAN DFPT Γ-point phonons, permittivity and Born charges with their ground state (40 atoms, 3×3×3 k-mesh, further k-points of its own for the field's response): 6 s on one H100 GPU.", "pydefect, finite-size charge corrections, 79 runs: 2 to 6 s each on 4 vCPUs, summing to 3.2 min.", "Its runs, timed or not, include those on the perfect crystal, and the semilocal search for the defect's structures."]}}